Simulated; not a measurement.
{"formula": "HfS2", "space_group": "P-3m1", "property": "a dopant's or impurity's charge states, levels and formation energy", "of": {"defect": "Sb on Hf's site"}, "series": ["Guests on Hf's site in HfS2 (P-3m1)", "Sb on Hf's site in different crystals"], "results": {"r²SCAN+rVV10": {"method": {"name": "r²SCAN+rVV10 supercell at one k-point, searched from several starting structures in PBEsol, corrected for its size, and set against HSE06's band edges, with the energies of the states that are stable or nearly so from a larger supercell of 108 atoms at four k-points", "program": "VASP 6.6.1 for the supercells and the alignment of the band edges, and our DFT code for the host's permittivities, gap in HSE06 and competing phases, with our own scripts for the search, the relaxations and the size correction", "known_error": "As it's run here, 16 levels of single donors were 0.12 eV from measured ones on average, or 39% of their mean depth. It gave no value for 4 more, which may be the harder ones. The tests of the method as it's run here weren't blind: the calculation, and our rules for which values count, were refined after results on those cases had been seen, though nothing was fitted to them. With earlier builds and no larger supercell, a blind test missed our pass mark on 20 donors, whose depths were 0.15 eV from measured ones on average (75% of the mean depth). Formation energies were checked only for 8 interstitial 3d metals in Si, and were 0.43 eV (16%) from measured ones on average, and mostly too low.", "formation_energies": "They are VASP's, all lowered by 0.06 eV, which is our DFT code's difference from it on single points at a charge of −1, each with its own elements. That is because VASP's PAW files here are lighter."}, "values": {"host_band_gap_in_HSE06_eV": 1.85, "stable_charges": null, "transition_levels": [{"charges": "+1/0", "above_valence_band_eV": null, "below_conduction_band_eV": null}, {"charges": "0/-1", "above_valence_band_eV": null, "below_conduction_band_eV": null}], "formation_energy_with_fermi_level_at_valence_band_top_eV": {"+1": 0.03, "0": null, "-1": 1.44}, "formation_energy_with_fermi_level_in_mid_gap_eV": null, "growth_for_these_energies": {"favours_the_defect": "most", "chemical_potentials_from_elements_at_0_K_eV": {"Sb": -0.56, "Hf": -5.1}, "in_equilibrium_with": ["solid Sb₂S₃ from the Materials Project", "solid HfS₃ from the Materials Project"]}}, "bader_charges": {"method": "Bader's partition of r²SCAN+rVV10's density in our DFT code, on VASP's structures and spins, in units of e. They are usually much smaller than formal charges.", "by_the_cell's_charge": {"+1": {"guest": 1.76, "atom_that_it_replaces": 2.25, "nearest_neighbours": [{"element": "S", "count": 6, "mean_charge": -0.95, "in_the_perfect_crystal": -1.12}]}, "−1": {"guest": 1.38, "atom_that_it_replaces": 2.25, "nearest_neighbours": [{"element": "S", "count": 6, "mean_charge": -1.04, "in_the_perfect_crystal": -1.12}]}}}, "second_code": {"method": "Our DFT code repeated the stable states in r²SCAN+rVV10 as single points on VASP's structures and spins, with its own PAW files and its own energies of the elements. It then searched each for a lower electronic state, with the spin free and the atoms held. The structures, the band edges, any change in a larger supercell and any hydrogen-like estimate are taken from the first calculation, so those aren't checked.", "search_by_charge": {"+1": "It found no state more than 0.05 eV lower.", "−1": "It found no state more than 0.05 eV lower."}}}, "HSE06": {"method": {"name": "HSE06 supercell at one k-point, with the atoms relaxed from where r²SCAN+rVV10 left them after a search in PBEsol, and corrected for its size, with r²SCAN+rVV10's changes of energy in a larger supercell of 108 atoms at four k-points", "program": "Our DFT code, after the semilocal runs in VASP 6.6.1, with our own scripts for the search, the relaxations and the size correction", "known_error": "As it's run here, 19 levels of single donors were 0.10 eV from measured ones on average, or 32% of their mean depth. It gave no value for 1 more, which may be the harder ones. The tests of the method as it's run here weren't blind: the calculation, and our rules for which values count, were refined after results on those cases had been seen, though nothing was fitted to them. With an earlier build of VASP, no larger supercell and the atoms held, a blind test missed our pass mark on 20 donors, whose depths were 0.13 eV from measured ones on average (59% of the mean depth)."}, "values": {"host_band_gap_eV": 1.86, "stable_charges": null, "transition_levels": [{"charges": "+1/-1", "above_valence_band_eV": null, "below_conduction_band_eV": null}]}}, "DD-RSH-CAM": {"method": {"name": "DD-RSH-CAM supercell at one k-point, with the atoms relaxed from where r²SCAN+rVV10 left them after a search in PBEsol, and corrected for its size, with r²SCAN+rVV10's changes of energy in a larger supercell of 108 atoms at four k-points", "program": "Our DFT code, after the semilocal runs in VASP 6.6.1, with our own scripts for the search, the relaxations and the size correction", "known_error": "As it's run here, 20 levels of single donors were 0.15 eV from measured ones on average, or 50% of their mean depth, and mostly too deep. The tests of the method as it's run here weren't blind: the calculation, and our rules for which values count, were refined after results on those cases had been seen, though nothing was fitted to them. With an earlier build of VASP, no larger supercell and the atoms held, a blind test missed our pass mark on 17 donors, whose depths were 0.19 eV from measured ones on average (79% of the mean depth)."}, "values": {"host_band_gap_eV": 2.07, "stable_charges": null, "transition_levels": [{"charges": "+1/-1", "above_valence_band_eV": null, "below_conduction_band_eV": null}]}}}, "agreement": "No functional gave this defect settled charges or levels, so there are none to compare.", "explaining_quantities": {"about": "These are for the first supercell, and the charges that came out stable, except those whose energy is only an estimate. Each functional relaxes from the last one's structure, and stops once it's predicted to gain under 8 meV more (16 in r²SCAN, after its first step), so distances may be a few hundredths of an Å off its own minimum, or still the last one's. One k-point can split bonds that should be equal, by as much as 6% for a soft centre in a narrow gap, and so a splitting of that size doesn't show a real distortion. A guest's move off its site may be false too. Orbitals are Kohn–Sham ones at the supercell's one k-point, which misses the band edges, and count from that functional's own valence-band top with no correction for the cell's charge, so they aren't transition levels. The nearest atoms needn't all be bonded.", "host_band_edges_on_r²SCAN+rVV10's_structure_with_the_mean_potentials_aligned": {"r²SCAN+rVV10": {"valence_band_top_eV": 0.0, "conduction_band_bottom_eV": 1.35}, "HSE06": {"valence_band_top_eV": -0.3, "conduction_band_bottom_eV": 1.55}}, "host_static_permittivity_in_r²SCAN_principal_values": [5.4, 35.5, 35.5], "r²SCAN+rVV10": {"moments_and_shares": "within VASP's atomic spheres", "nearest_atoms_of_the_replaced_atom_Å": {"S": [2.54, 2.54, 2.54, 2.54, 2.54, 2.54]}, "by_charge": {"+1": {"is_settled": false, "nearest_atoms_Å": {"S": [2.52, 2.52, 2.52, 2.52, 2.52, 2.53]}, "guest_off_its_site_Å": 0.01, "largest_move_of_a_host_atom_Å": 0.07, "the_cell's_moment_μB": 0, "highest_filled_orbital": {"eV": -0.27, "percent_on_the_guest": 0}, "lowest_empty_orbital": {"eV": 0.29, "percent_on_the_guest": 21}}, "-1": {"is_settled": false, "nearest_atoms_Å": {"S": [2.62, 2.63, 2.64, 2.65, 2.65, 2.66]}, "guest_off_its_site_Å": 0.01, "largest_move_of_a_host_atom_Å": 0.12, "the_cell's_moment_μB": 0, "highest_filled_orbital": {"eV": 0.56, "percent_on_the_guest": 22}, "lowest_empty_orbital": {"eV": 1.47, "percent_on_the_guest": 0}}}}, "HSE06": {"moments_and_shares": "Hirshfeld's and Voronoi's, in our DFT code", "nearest_atoms_of_the_replaced_atom_Å": {"S": [2.54, 2.54, 2.54, 2.54, 2.54, 2.54]}, "by_charge": {"+1": {"is_settled": false, "nearest_atoms_Å": {"S": [2.5, 2.5, 2.5, 2.5, 2.5, 2.5]}, "guest_off_its_site_Å": 0.0, "largest_move_of_a_host_atom_Å": 0.06, "the_cell's_moment_μB": 0, "highest_filled_orbital": {"eV": -0.29, "percent_on_the_guest": 0}, "lowest_empty_orbital": {"eV": 0.81, "percent_on_the_guest": 14}}, "-1": {"is_settled": false, "nearest_atoms_Å": {"S": [2.62, 2.62, 2.63, 2.64, 2.64, 2.64]}, "guest_off_its_site_Å": 0.01, "largest_move_of_a_host_atom_Å": 0.11, "the_cell's_moment_μB": 0, "highest_filled_orbital": {"eV": 0.66, "percent_on_the_guest": 16}, "lowest_empty_orbital": {"eV": 2.0, "percent_on_the_guest": 0}}}}, "DD-RSH-CAM": {"moments_and_shares": "Hirshfeld's and Voronoi's, in our DFT code", "nearest_atoms_of_the_replaced_atom_Å": {"S": [2.54, 2.54, 2.54, 2.54, 2.54, 2.54]}, "by_charge": {"+1": {"is_settled": false, "nearest_atoms_Å": {"S": [2.5, 2.5, 2.5, 2.5, 2.5, 2.5]}, "guest_off_its_site_Å": 0.0, "largest_move_of_a_host_atom_Å": 0.06, "the_cell's_moment_μB": 0, "highest_filled_orbital": {"eV": -0.29, "percent_on_the_guest": 0}, "lowest_empty_orbital": {"eV": 1.07, "percent_on_the_guest": 14}}, "-1": {"is_settled": false, "nearest_atoms_Å": {"S": [2.61, 2.62, 2.63, 2.63, 2.64, 2.64]}, "guest_off_its_site_Å": 0.01, "largest_move_of_a_host_atom_Å": 0.11, "the_cell's_moment_μB": 0, "highest_filled_orbital": {"eV": 0.71, "percent_on_the_guest": 16}, "lowest_empty_orbital": {"eV": 2.21, "percent_on_the_guest": 0}}}}}, "structure": {"host": {"relaxed_in": "r²SCAN+rVV10", "relaxed_by": "our DFT code", "cell": {"a": 3.63, "c": 5.88}, "sites": [["Hf", "1a", 0, 0, 0], ["S", "2d", "1/3", "2/3", 0.2446]], "starting_structure": "a calculated one from the Materials Project"}, "defect_in_r²SCAN+rVV10": {"supercell_vectors_Å": [[10.891, 0.0, 0.0], [5.446, 9.432, 0.0], [0.0, 0.0, 11.76]], "the_16_nearest_atoms_from_the_guest_by_charge_Å": {"+1, not settled": [["S", -1.78, -1.04, 1.45], ["S", 1.79, -1.04, 1.44], ["S", -1.79, 1.04, -1.44], ["S", 1.78, 1.03, -1.45], ["S", 0.0, 2.07, 1.45], ["S", 0.0, -2.07, -1.44], ["Hf", 1.83, 3.16, -0.02], ["Hf", -1.83, 3.17, 0.01], ["Hf", 3.66, 0.0, -0.02], ["Hf", -3.66, 0.0, 0.01], ["Hf", 1.83, -3.17, -0.01], ["Hf", -1.83, -3.18, 0.01], ["S", 3.61, 2.08, 1.43], ["S", -3.62, -2.08, -1.43], ["S", 0.0, 4.18, -1.44], ["S", 3.62, -2.09, -1.45]], "-1, not settled": [["S", 1.9, 1.09, -1.43], ["S", -1.91, -1.09, 1.44], ["S", 1.91, -1.08, 1.46], ["S", 0.01, 2.2, 1.47], ["S", -1.93, 1.08, -1.46], ["S", -0.02, -2.21, -1.47], ["Hf", 1.8, -3.12, 0.0], ["Hf", -1.81, 3.12, 0.0], ["Hf", 1.83, 3.15, 0.01], ["Hf", -1.83, -3.15, -0.01], ["Hf", 3.65, 0.0, 0.01], ["Hf", -3.66, -0.01, -0.01], ["S", 0.0, 4.19, -1.44], ["S", -0.01, -4.19, 1.44], ["S", 3.63, -2.09, -1.44], ["S", -3.64, 2.09, 1.45]]}}}, "notes": {"on all the methods": ["Charges from +1 to −1 were calculated, in a supercell of 54 atoms whose images lie 10.9 Å apart. There, at one mean-value k-point, away from Γ, VASP relaxed 22 defect structures with PBEsol, and then, with r²SCAN+rVV10, the best at each charge that the defect held. A relaxation stops, often at its first step in the second functional, once it is predicted to gain under 4 meV more in the first or 8 meV in the second (16 after its first step), and that gain is counted. One that runs out of steps may have up to 50 meV left. The size correction (after Kumagai and Oba) uses a static permittivity of 5 to 36 by axis. Of the structures in PBEsol, 12 began from random distortions, at charges of +1, 0 and −1. Where PBEsol left other forms near the best there, the lowest few were relaxed in r²SCAN+rVV10 too. That stage found no clearly lower state that is counted.", "Only the nearest neighbours are listed, so longer bonds may be left out.", "Every value leaves out spin–orbit coupling, which in r²SCAN+rVV10 hardly changes the host's gap.", "The host was relaxed with its symmetry kept. On a coarser k-mesh that both codes took, VASP's gap with the supercell's PAW files differs from our DFT code's in HSE06 by −0.019 eV (−1.0%), and in DD-RSH-CAM by −0.070 eV (−3.4%). The conduction-band bottom is set by our DFT code's gap, so depths below it from VASP's cells would change by as much against VASP's own.", "DD-RSH-CAM's share of exact exchange comes from the electronic permittivity in r²SCAN, and wasn't made self-consistent. Fitted to the screening in the random-phase approximation on r²SCAN's bands, its inverse range is 1.31 Å⁻¹.", "The search can still miss a lower structure. In 91 settled defects of a random sample, twelve further random starting structures at each charge that they held lowered the least energy at some Fermi level by over 0.1 eV in 11, in r²SCAN's first supercell. The median of those falls was 0.4 eV (17% of the gap), and the largest 1.9 eV. Counting unstable charges too, 27 of 424 states fell by over 0.1 eV. This record's values include no such further random structures.", "To scale any error here, 0.1 eV is 5.4% of this crystal's gap in HSE06. The tests and other runs of ours that the methods' notes cite mostly used earlier builds of the programs."], "on r²SCAN+rVV10": ["Aligned by the mean electrostatic potential, HSE06's valence-band top lies 0.30 eV below r²SCAN+rVV10's, and its conduction-band bottom 0.20 eV above r²SCAN+rVV10's, whose gap is 1.35 eV with the supercell's settings. Unless it is said below, a deep level stays put while those edges move, so its depth changes by that edge's shift.", "With r²SCAN+rVV10, VASP also relaxed the states that are stable or nearly so in a larger supercell, of 108 atoms whose images lie 13.9 Å apart, and corrected them likewise. That changed their energies by −0.09 eV at +1 and −0.08 eV at −1. In that cell they and the perfect crystal were last relaxed with four k-points in place of one, which by itself changed their energies by up to 0.01 eV. The results include those changes, while the structures are the first cell's. Any other charge takes the change of the nearest one that was repeated. Counting from the valence-band top, the first cell alone gave (+1/−1) unsettled at 0.70 eV.", "The level (0/−1) isn't settled: at a charge of 0, the search for a trapped hole found, as its lowest, one that has at most a quarter of its orbital on any one atom, and whose depth this method can't give. Such a carrier can still be a small polaron that one atom shares with its neighbours. By r²SCAN or r²SCAN+rVV10, with the self-interaction taken out, most that we examined had over two thirds of their orbital on seven atoms. Whatever that state's energy, the charges +1 and −1 cross 0.71 eV above the valence-band top and 1.15 eV below the conduction-band bottom, so the acceptor level is at least that deep. The charge of +1 may not be stable at all, since the state at a charge of 0 may lie lower.", "At a charge of +1, it has 6 S at 2.52 Å, where Hf had 6 S at 2.54 Å. At a charge of −1, it has 6 S at 2.62 to 2.66 Å, where Hf had 6 S at 2.54 Å.", "These further numbers aren't settled. A state at a charge of 0 isn't counted, since a carrier might trap itself more deeply. If it is counted, then by r²SCAN+rVV10's own states, at +1, 0 and −1, (+1/0) lies 0.56 eV above the valence-band top, and (0/−1) lies 0.85 eV above the valence-band top. At a charge of 0 the search for a trapped hole found one that is bound by 0.92 eV, but only 22% of it lies on its leading atom. The distortion that traps the hole costs 0.32 eV, so that its light would peak at 0.61 eV.", "There is only a bound on the energy at a charge of 0, so the levels on either side aren't settled, and nor is the energy in mid-gap.", "These numbers aren't settled, and are only for information. The charges that came out stable are +1 and −1. With the Fermi level at the valence-band top, the formation energy came out at 1.41 eV or less at a charge of 0. A bound isn't a run's energy, but that of the next charge with a weakly bound carrier added. Counted from the valence-band top, the runs put the level (+1/−1) at 0.70 eV. In mid-gap the formation energy came out at 0.51 eV.", "With the Fermi level less than 0.42 eV below the conduction-band bottom its energy is below zero, so it would form until it had pushed the Fermi level back.", "The chemical potentials rest on energies at 0 K in r²SCAN+rVV10, by our DFT code, of the elements, the host and any competing phases, each relaxed within its symmetry and searched for lower magnetic states in small cells. Those phases were picked from lists of known and predicted crystals by earlier calculations and learned potentials' estimates, so one may have been missed. Unmeasured cells that seem to be only the host with a little of the guest weren't counted."], "on HSE06": ["Our DFT code then relaxed the perfect cell and three of the defect's structures in HSE06, on the same lattice but without dispersion forces. The perfect cell's atoms moved by up to 0.01 Å, which gained 0.01 eV, and the defect's structures were given the same moves beforehand. The valence-band top and the gap of 1.86 eV are HSE06's by our DFT code for the crystal's own cell, whose atoms were relaxed likewise, but on a k-mesh and with its symmetry kept. That widened the gap by 0.01 eV.", "At each structure's end our DFT code searched for a lower electronic state, with the net spin free. The atoms were held in that search, so it can miss a state that is lower only once they have moved. For the states that count it found none more than 0.03 eV lower.", "With r²SCAN+rVV10, VASP also relaxed the states that are stable or nearly so in a larger supercell, of 108 atoms whose images lie 13.9 Å apart, and corrected them likewise. That changed their energies by −0.09 eV at +1 and −0.08 eV at −1. In that cell they and the perfect crystal were last relaxed with four k-points in place of one, which by itself changed their energies by up to 0.01 eV. HSE06 wasn't run in that cell, and its energies at those charges are given the same changes. Any other charge takes the change of the nearest one that was repeated.", "As the Fermi level rises through the gap, the defect's charge seems to go from +1 to −1. (+1/−1) isn't settled: at a charge of 0, the search for a trapped hole found, as its lowest, one that has at most a quarter of its orbital on any one atom, and whose depth this method can't give. Such a carrier can still be a small polaron that one atom shares with its neighbours. By r²SCAN or r²SCAN+rVV10, with the self-interaction taken out, most that we examined had over two thirds of their orbital on seven atoms. Whatever that state's energy, the charges +1 and −1 cross 0.75 eV above the valence-band top and 1.12 eV below the conduction-band bottom, so the acceptor level is at least that deep. The charge of +1 may not be stable at all, since the state at a charge of 0 may lie lower.", "Counting from the valence-band top, the study from r²SCAN+rVV10's energies, in HSE06's gap of 1.85 eV on r²SCAN's structure, has (+1/−1) unsettled at 0.71 eV.", "At a charge of +1, it has 6 S at 2.50 Å, where Hf had 6 S at 2.55 Å. At a charge of −1, it has 6 S at 2.62 to 2.64 Å, where Hf had 6 S at 2.55 Å.", "The defect's own relaxation in HSE06 gained 0.03 eV at +1 and 0.03 eV at −1.", "These further numbers aren't settled. A state at a charge of 0 isn't counted, since a carrier is held only weakly or loosely, and a distortion that wasn't calculated might trap it. If it is counted, then by HSE06's own states, at +1, 0 and −1, (+1/0) lies 0.62 eV above the valence-band top, and (0/−1) lies 0.88 eV above the valence-band top."], "on DD-RSH-CAM": ["Our DFT code then relaxed the perfect cell and three of the defect's structures in DD-RSH-CAM, on the same lattice but without dispersion forces. The perfect cell's atoms moved by up to 0.01 Å, which gained 0.02 eV, and the defect's structures were given the same moves beforehand. The valence-band top and the gap of 2.07 eV are DD-RSH-CAM's by our DFT code for the crystal's own cell, whose atoms were relaxed likewise, but on a k-mesh and with its symmetry kept. That hardly changed the gap. DD-RSH-CAM's share of exact exchange falls from 100% at short range to 13% at long range, which is the inverse of the crystal's electronic permittivity, and is half way between at 0.4 Å. Where a band edge is made of d levels whose shell isn't full, DD-RSH-CAM's gap can be far too wide: by 1 to 3 eV in the monoxides from MnO to NiO (Liu et al., 2020, J. Phys.: Condens. Matter 32, 015502). In our tests it is 0.7 eV too wide in TiO₂, whose shell is empty, and in LiCoO₂, whose cobalt has no moment, it is 6.5 eV where HSE06 gives 4.2.", "At each structure's end our DFT code searched for a lower electronic state, with the net spin free. The atoms were held in that search, so it can miss a state that is lower only once they have moved. For the states that count it found none more than 0.03 eV lower.", "With r²SCAN+rVV10, VASP also relaxed the states that are stable or nearly so in a larger supercell, of 108 atoms whose images lie 13.9 Å apart, and corrected them likewise. That changed their energies by −0.09 eV at +1 and −0.08 eV at −1. In that cell they and the perfect crystal were last relaxed with four k-points in place of one, which by itself changed their energies by up to 0.01 eV. DD-RSH-CAM wasn't run in that cell, and its energies at those charges are given the same changes. Any other charge takes the change of the nearest one that was repeated.", "As the Fermi level rises through the gap, the defect's charge seems to go from +1 to −1. (+1/−1) isn't settled: at a charge of 0, the search for a trapped hole found, as its lowest, one that has at most a quarter of its orbital on any one atom, and whose depth this method can't give. Such a carrier can still be a small polaron that one atom shares with its neighbours. By r²SCAN or r²SCAN+rVV10, with the self-interaction taken out, most that we examined had over two thirds of their orbital on seven atoms. Whatever that state's energy, the charges +1 and −1 cross 0.90 eV above the valence-band top and 1.16 eV below the conduction-band bottom, so the acceptor level is at least that deep. The charge of +1 may not be stable at all, since the state at a charge of 0 may lie lower.", "Counting from the valence-band top, the study from r²SCAN+rVV10's energies, in HSE06's gap of 1.9 eV, has (+1/−1) unsettled at 0.71 eV.", "At a charge of +1, it has 6 S at 2.50 Å, where Hf had 6 S at 2.55 Å. At a charge of −1, it has 6 S at 2.61 to 2.64 Å, where Hf had 6 S at 2.55 Å.", "The defect's own relaxation in DD-RSH-CAM gained 0.03 eV at +1 and 0.03 eV at −1.", "These further numbers aren't settled. A state at a charge of 0 isn't counted, since a carrier is held only weakly or loosely, and a distortion that wasn't calculated might trap it. If it is counted, then by DD-RSH-CAM's own states, at +1, 0 and −1, (+1/0) lies 0.77 eV above the valence-band top, and (0/−1) lies 1.03 eV below the conduction-band bottom."]}, "run_times": ["HSE06 single point, with a search for lower states, in our DFT code (54 atoms): 207 s on 8 vCPUs (AMD EPYC).", "HSE06 relaxation, with a search for lower states, in our DFT code, 4 runs (54 atoms): 173 to 1,555 s each on 8 vCPUs (AMD EPYC, Intel Xeon).", "HSE06 band edges of the host in our DFT code (3 atoms): 7 s on 16 vCPUs (AMD EPYC).", "HSE06 relaxation of the host's own cell in our DFT code (3 atoms): 13 s on 8 vCPUs (Intel Xeon).", "HSE06 band edges of the host in our DFT code (3 atoms): 11 s on 8 vCPUs (AMD EPYC).", "DD-RSH-CAM single point, with a search for lower states, in our DFT code (54 atoms): 289 s on 8 vCPUs (AMD EPYC).", "DD-RSH-CAM relaxation, with a search for lower states, in our DFT code, 4 runs (54 atoms): 166 to 536 s each on 8 vCPUs (AMD EPYC).", "DD-RSH-CAM band edges of the host in our DFT code (3 atoms): 7 s on 16 vCPUs (AMD EPYC).", "DD-RSH-CAM relaxation of the host's own cell in our DFT code (3 atoms): 11 s on 8 vCPUs (AMD EPYC).", "DD-RSH-CAM band edges of the host in our DFT code (3 atoms): 16 s on 8 vCPUs (Intel Xeon).", "HSE06 single point of a reference in our DFT code, 2 runs (2 atoms): 18 to 21 s each on 8 vCPUs (AMD EPYC).", "r²SCAN+rVV10 single point, with a search for lower states, in our DFT code, 3 runs (54 atoms): 44 to 132 s each on 8 vCPUs (AMD EPYC, Intel Xeon).", "r²SCAN+rVV10 single point of a reference in our DFT code, 2 runs (2 atoms): 6 to 22 s each on 8 vCPUs (Intel Xeon)."]}